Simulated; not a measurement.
{"formula": "AgCrTiSe4", "space_group": "Ima2", "property": "altermagnetism and spin splitting", "method": {"name": "r²SCAN", "program": "dft", "known_error": "Its classing of a given order agreed with a second analysis for all 137 antiferromagnets in our tests, so it is as sure as the calculated order and structure."}, "notes": ["The remaining notes are on the crystal's structure and ground state.", "r²SCAN can choose the wrong magnetic order, or give one to a crystal that really has none."], "caution": "The crystal's structure or ground state is in some doubt; see the notes after the results.", "structure": {"cell": {"a": 7.717, "b": 10.744, "c": 7.555}, "sites": [["Ag", "4b", 0.25, 0.1236, 0], ["Cr", "4a", 0, 0, 0.4944], ["Ti", "4b", 0.25, 0.746, 0.2248], ["Se", "4b", 0.25, 0.5104, 0.2183], ["Se", "4b", 0.25, 0.5143, 0.7736], ["Se", "8c", 0.0214, 0.7386, 0.9888]], "relaxed_in": "r²SCAN", "starting_structure": "a calculated one, made by putting other elements into a structure from the Materials Project or the Crystallography Open Database and relaxing it with the learned potential PET-OMat"}, "values": {"is_altermagnet": false, "largest_spin_moment_within_a_sphere_μB": 2.94, "best_other_order_less_best_altermagnet_meV_per_magnetic_atom": -40}, "ground_state": {"method": "r²SCAN", "program": "dft", "energy_above_hull_meV_per_atom": 12, "magnetic_order": "antiferromagnetic"}, "notes_on_the_results": {"notes": ["In the calculated order, spins are parallel out to 3.86 Å, and opposed in all of the Cr–Cr pairs at 6.57 Å and in none at 7.56 Å. The real crystal's pattern can be another.", "It isn't an altermagnet, since a translation takes one spin's atoms to the other's, which makes the two spins' bands the same at every k-point. Of the orders that were searched, the best altermagnet lies 40 meV per Cr higher. That compares the best order of each sort on the structure and k-points of the search's rougher runs, and so leaves out what each gains by relaxing.", "The remaining notes are on the crystal's structure and ground state.", "Calculated moments can open a gap as narrow as this crystal's in one that is really a metal, as r²SCAN's do in TaSe₂, though a real gap may also be wider."]}}